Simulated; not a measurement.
{"formula": "GaGeTe", "space_group": "R-3m", "property": "one free layer's structure and bands, and the energy to peel it off the crystal", "method": {"name": "r²SCAN+rVV10, with HSE06 for the gap that is marked so", "program": "dft", "known_error": "In our tests its exfoliation energies lay within the wide scatter of measurements for three crystals and 35% under the one measurement for a fourth, the gaps of 11 monolayers were on average a fifth narrower than tunnelling spectra give on a substrate (which itself narrows them), and the ionisation energies of three dichalcogenides were within 0.15 eV of the usual values on a substrate, so that with the narrow gaps their affinities came out 0.4 to 0.6 eV too large, while wide-gap BN's ionisation energy was 1.5 eV too small. Those tests were all without HSE06."}, "notes": ["Here k is in the reciprocal vectors of the layer's cell.", "The layer's other figures leave out spin–orbit coupling.", "The shortest contact between the crystal's layers is Te–Te.", "The layer was relaxed with about 14 Å of vacuum between its images, keeping its symmetry, and wasn't tested for distortions or unstable vibrations. Its cell is converged to about 0.3% by its stress, with any steps made between relaxations in fixed cells.", "The space group and the ground state are the bulk crystal's, as are the sizes of the errors in the later notes, though their warnings about the method hold for the layer too.", "The remaining notes are on the crystal's structure and ground state.", "Without spin–orbit coupling, a narrow gap in r²SCAN+rVV10 of a compound of Sb, Te, Hg or Tl can be too wide as well as too narrow."], "caution": "Some of these results are doubtful; see the notes after them.", "values": {"exfoliation_energy_meV_per_Å2": 15.6, "exfoliation_energy_meV_per_atom": 37, "layer_band_gap_eV": 1.27, "layer_gap_is_direct": null, "layer_least_direct_gap_eV": 1.32, "layer_least_direct_gap_at": "Γ", "layer_band_gap_hse06_eV": 1.66, "layer_band_gap_with_spin_orbit_eV": 1.19, "layer_ionisation_energy_eV": 5.18, "layer_electron_affinity_eV": 3.91, "layer_magnetic_order": "none", "layer_thickness_between_outermost_nuclei_Å": 8.17, "layer_strain_when_freed_percent": 0.0, "layer_spacing_in_the_crystal_Å": 11.69, "shortest_contact_between_layers_Å": 4.23}, "structure": {"free_layer": {"layer_group_in_its_standard_setting": "p-3m1", "cell": {"a": 4.05, "b": 4.05, "gamma": 120.0}, "columns": ["element", "x", "y", "height_Å"], "atoms": [["Ga", 0.3333, 0.6667, -2.825], ["Ga", 0.6667, 0.3333, 2.825], ["Ge", 0.3333, 0.6667, -0.399], ["Ge", 0.6667, 0.3333, 0.399], ["Te", 0.0, 0.0, -4.084], ["Te", 0.0, 0.0, 4.084]], "relaxed_in": "r²SCAN+rVV10"}, "bulk_crystal": {"cell": {"a": 4.05, "c": 35.077}, "sites": [["Ga", "6c", 0, 0, 0.2472], ["Ge", "6c", 0, 0, 0.178], ["Te", "6c", 0, 0, 0.3835]], "relaxed_in": "r²SCAN+rVV10", "starting_structure": "a calculated one from the Materials Project"}}, "ground_state": {"method": "r²SCAN+rVV10", "program": "dft", "energy_above_hull_meV_per_atom": 0, "magnetic_order": "none"}, "notes_on_the_results": {"notes": ["The layer's gap comes out indirect, with its valence top at a point near k = (0.06, 0.04) and its conduction bottom at Γ, but by under 0.1 eV, too little for the method to settle.", "In HSE06, by the DFT code, at the same positions and without spin–orbit coupling, the layer's gap is 1.66 eV, direct or nearly so. The crystal's gap in HSE06 is 0.90 eV.", "In the DFT code's r²SCAN+rVV10, the layer's gap is 1.19 eV with spin–orbit coupling and 1.27 eV without."]}, "run_times": {"this_property": ["r²SCAN+rVV10 single point, 6 runs (6 atoms): from 7 s (36 k-points, cell with vacuum) to 31 s (256 k-points) on 4 vCPUs (AMD EPYC), summing to 95 s.", "r²SCAN+rVV10 single point (6 atoms, 256 k-points): 7 s on 16 vCPUs (AMD EPYC).", "r²SCAN+rVV10 relaxation in a fixed cell, 2 runs (6 atoms, 64 k-points, cell with vacuum): 18 s (3 steps) and 26 s (5 steps) on 4 vCPUs (AMD EPYC).", "r²SCAN+rVV10 single point with band energies, 6 runs (6 atoms, 36 k-points, cell with vacuum): from 9 s (bands at 19 k-points) to 15 s (bands at 21 k-points) on 4 vCPUs, summing to 63 s.", "HSE06 single point with band energies, 2 runs (6 atoms): 54 s (98 k-points, bands at 1 k-point, cell with vacuum) and 7.2 min (100 k-points, bands at 2 k-points) on 16 vCPUs (AMD EPYC).", "r²SCAN+rVV10+SOC single point with band energies (6 atoms, 25 k-points, bands at 11 k-points, cell with vacuum): 32 s on 16 vCPUs (AMD EPYC).", "Together these used 2.6 vCPU-hours."]}}